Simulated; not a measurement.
{"formula": "Rb3LaPu2S6", "space_group": "C2/m", "property": "refractive index and optical absorption", "method": {"name": "r²SCAN+rVV10 by independent particles, moved to HSE06's gap, without excitons, local fields, phonons or spin–orbit coupling", "program": "dft", "known_error": "We have no test on magnets, and in our tests on 54 other crystals with direct gaps over 1.2 eV, it missed the refractive index measured below the gap by 3% on average."}, "notes": ["Spin–orbit coupling, which is left out, splits a partly filled f shell, and may change the gap and this spectrum markedly.", "The onsets share the error of HSE06's gap. We have no test on such magnets, and in our tests on four magnetic dioxides of actinides HSE06 missed the measured gap by 0.3 eV on average.", "The remaining notes are on the crystal's structure and ground state.", "A partly filled 5f shell has several states in r²SCAN, and a calculation can end in one that is up to 0.1 eV per atom above the lowest, with another gap and another ranking of the magnetic orders.", "r²SCAN puts the filled 5f levels of plutonium too high and the empty ones too low, so the real gap may be much wider than r²SCAN's.", "r²SCAN+rVV10 can choose the wrong magnetic order, or give one to a crystal that really has none."], "caution": "Some of these results are doubtful; see the notes after them.", "structure": {"cell": {"a": 7.315, "b": 12.583, "c": 7.96, "beta": 107.81}, "sites": [["Rb", "2a", 0, 0, 0], ["Rb", "4g", 0, 0.3348, 0], ["La", "2d", 0, 0.5, 0.5], ["Pu", "4h", 0, 0.1669, 0.5], ["S", "4i", 0.2251, 0, 0.6965], ["S", "8j", 0.236, 0.3295, 0.6975]], "relaxed_in": "r²SCAN+rVV10", "starting_structure": "a calculated one from the Alexandria database"}, "values": {"refractive_index_at_long_wavelengths": 2.11, "electronic_permittivity": 4.44, "refractive_index_at_589_nm": 2.21, "refractive_index_at_589_nm_by_polarisation": {"nearly perpendicular to the ab plane": 2.05, "at 5° from a": 2.27, "along b": 2.29}, "birefringence_at_long_wavelengths": 0.173, "birefringence_at_589_nm": 0.241, "abbe_number": null, "onset_of_direct_absorption_at_1_per_μm_eV": 2.69, "onset_above_band_gap_eV": 0.54, "onset_of_direct_absorption_at_10_per_μm_eV": 3.69, "direct_absorption_at_589_nm_per_μm": 0, "efficiency_of_an_ideal_solar_cell_0.5_μm_thick_by_direct_absorption_percent": 7.1}, "ground_state": {"method": "r²SCAN+rVV10", "program": "dft", "energy_above_hull_meV_per_atom": 1, "magnetic_order": "ferromagnetic", "kind_of_order_is_decided_in_this_method": false}, "notes_on_the_results": {"notes": ["Every transition is moved up by 1.79 eV, which makes the least direct gap 2.53 eV, as in HSE06. The band gap in HSE06 is 2.15 eV, and without phonons nothing is absorbed between the two.", "The transition across r²SCAN+rVV10's least direct gap, at Γ, is forbidden or nearly so: its Kane energy 2|p|²/m is under 0.01 eV. The first transition at that point whose mean Kane energy is 1 eV or more lies 1.75 eV higher.", "Some polarisation reaches 1 per μm at 2.68 eV, and at 2.97 eV all of them do, a spread of 0.29 eV. The first polarisation lies perpendicular to the bc plane and the last nearly perpendicular to the ab plane, 79° apart.", "Up to 10 eV, the mean ε₂, smoothed by 0.1 eV, has peaks of 0.65 at 2.9 eV, 1.9 at 4.7 eV, 5.0 at 6.7 eV and 5.9 at 9.2 eV.", "The mean index rises by 0.1162 from 656 to 486 nm, for an Abbe number of 10.4, which doesn't count, since the crystal absorbs at or near those wavelengths.", "Sunlight (AM1.5G) offers 11.6 mA/cm² above the band gap of 2.15 eV, of which a film 500 nm thick on a mirror, with no reflection at its front, absorbs 4.3 by direct transitions. With only the radiative loss of a perfect absorber with that gap, a film's efficiency would be 7.1%. With so indirect a gap a real film also absorbs with a phonon's help, as silicon does, and could be far more efficient. That is as uncertain as the absorption near the edge.", "The shift exceeds the gap that it corrects, so the strength of the absorption near the edge is uncertain. Where that absorption is strong, the index is uncertain too, even at long wavelengths. In a magnet one shift for all transitions is crude, and those within an ion's own shell, which colour many such crystals, are missing. With Pu, spin–orbit coupling could lower the edge by anything from almost nothing to about 1.2 eV, and no value from this spectrum is corrected for that. If p, d or f levels of Pu form a band edge, spin–orbit coupling mixes them, which can brighten a weak or forbidden transition, though not one that parity forbids, and can shrink the spread between polarisations. r²SCAN+rVV10 misplaces the f levels of La and Pu, so the transitions from or to them are unreliable.", "The remaining notes are on the crystal's structure and ground state.", "The ground state's moments on plutonium are the spins alone, without the orbital moments that spin–orbit coupling brings. The real moments on plutonium, and their order, may be quite different, or they may vanish.", "The magnetic order is undecided, since the lowest states are too close to rank with confidence.", "The gap depends on the order: in r²SCAN+rVV10 and on the same k-points, another state, with opposed spins and no net moment, has a gap that is 0.19 eV wider."]}, "run_times": {"this_property": ["HSE06 single point with band energies, 2 runs (12 atoms, 3×3×3 k-mesh, bands at 5 k-points, spin-polarised): 15 to 16 min each on 16 vCPUs (Intel Xeon).", "PBEsol+U single point, 2 runs (12 atoms, 8 k-points, spin-polarised): 16 to 33 s each on 4 vCPUs (Intel Xeon).", "PBEsol+U search for the lowest filling of the orbitals (12 atoms, 8 k-points, spin-polarised, light settings): 56 s on 4 vCPUs (Intel Xeon).", "r²SCAN+rVV10 single point with independent-particle optics, 2 runs (12 atoms, 144 k-points, spin-polarised): 2.2 min (1 k-point for the optics, 56 empty bands) and 31 min (98 empty bands, k·p interpolation between the k-points) on 16 vCPUs (Intel Xeon).", "Together these used 17 vCPU-hours."]}}